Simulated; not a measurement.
{"material": "amorphous SiO₂/largely crystalline HfO₂ with an oxide layer of 75% Y and 25% Li", "family": "dipole layers between amorphous silica and largely crystalline hafnia", "design": {"dopant": "Li", "codopant": "Y", "share": 75}, "added_cations_1e14_per_cm2": {"Li": 1.81, "Y": 5.44}, "method": "Learned potentials made this structure. NEP89 quenched the two films, and PET-MAD relaxed them, and then, with every mass set to 25 u, melted the middle of the stack at 5000 K, held it at 3200 K for 4.5 ps, cooled it to 1400 K in 9 ps and then to 100 K, and relaxed it. r²SCAN at 500 eV (PAW, Γ point, dipole correction) then relaxed it for up to 12 steps, towards 0.12 eV/Å. Atoms tagged 0 stayed where the potentials put them, and those tagged 2 moved as one body. The undoped stacks' and crystalline oxides' values were calculated beforehand in the DFT code, with the same PAW files. A threshold shift is the vacuum step of a blank, which is the same stack with a layer of HfO₂, less this stack's.", "check_against_measurements": "This method missed its check: for six elements, differences between mean shifts were 0.32 V off, where 0.25 was allowed and predicting no change gives 0.44. That supports a large change's direction, and not its size. The other quantities are unchecked. No measured shift was compared for Li. Measured with Y alone, in other stacks: −0.14 V for 0.1 nm of its oxide, and −0.22 V for 0.7 nm (Zheng et al., IEEE Transactions on Electron Devices, 2022).", "limits": "There is no silicon channel, gate metal or fixed charge, and the layer was put at the interface by hand. The potentials have no explicit long-range electrostatics. PET-MAD's energies favour large dipoles more than r²SCAN's do, so it probably exaggerates differences between layers. The slab's free faces can set its gap. The melt's height is fixed by an assumed volume for each oxide, which the added thickness mostly repeats.", "note": "This is one small glass. Its step scatters from glass to glass by 0.6 to 1.2 V, depending on the layer, so only the mean of many is a prediction. A state's shares are as the DFT code divides it among the atoms, and another division would give other shares.", "zero_of_the_shifts": "The blank only adds HfO₂ to HfO₂, which should shift nothing, yet its vacuum step lies 0.26 ± 0.05 V from that of the stack with no layer, for an unknown cause. So the zero of these shifts is unsure by about that much, and those from the blank were mostly more negative than the measured ones.", "threshold_shift_of_all_cells_V": {"mean": -0.529, "standard_error": 0.073, "cells": 128, "mean_from_the_stack_with_no_layer": -0.265}, "r2SCAN": {"vacuum_step_hafnia_less_silica_eV": 0.827, "slab_gap_eV": 2.781, "highest_filled_state_shares": {"O": 0.94, "Si": 0.0, "Hf": 0.05, "Y": 0.01, "Li": 0.0}, "lowest_empty_state_shares": {"O": 0.57, "Si": 0.42, "Hf": 0.0, "Y": 0.01, "Li": 0.0}, "threshold_shift_V": -2.467, "largest_force_left_eV_per_angstrom": 0.082, "dopants": {"Li": {"effective_coordination_number": 3.26, "oxygen_bond_angstrom": 1.979, "share_of_its_oxygens_on_Si": 0.43, "share_of_its_oxygens_on_Hf": 0.71}, "Y": {"effective_coordination_number": 5.12, "oxygen_bond_angstrom": 2.268, "share_of_its_oxygens_on_Si": 0.67, "share_of_its_oxygens_on_Hf": 0.42}}, "Si_O_Si_bridges": 39, "oxygens_on_one_Si": 17, "O_O_bonds": 0}, "HSE06_on_that_structure": {"vacuum_step_hafnia_less_silica_eV": 0.794, "slab_gap_eV": 3.774}, "structure_from_the_learned_potentials": {"cell_angstrom": [10.5, 10.5, 29.0], "elements": "O O Si O Si O Si O O O O Si O Si O O Si O O O O O O Si O O O O Si O O O Si Si Si O O Si O O Si O Si O O Si Si O O Si O Si Si O Si Si O O O O O O O O O O O Si O O Si Si O O Hf Hf O O O Hf Hf O O O O Hf Hf O Hf O Hf Hf O O O O O O O Hf Hf O O O O O O O O O Hf Hf O O O Hf Hf O O Hf O Hf O O O O Hf O Hf Hf O Hf Hf O O O O O Hf O Hf O O O Y Y O O Li O Y O Y O O Li Y O Y O O O", "tags": "000011001110110101010000001100001000010110110011101011110100011001001010111221221112122122212111212211112111122112121222212221112221122212121221111111111111111111", "positions_angstrom": [[2.664, 7.051, 7.665], [5.564, 3.476, 8.136], [6.219, 0.589, 7.166], [2.446, 10.055, 9.076], [5.152, 3.41, 12.197], [9.539, 7.957, 12.163], [6.163, 3.412, 6.636], [1.375, 8.033, 5.632], [5.159, 9.761, 13.789], [6.875, 6.851, 10.353], [9.736, 10.493, 9.355], [8.824, 4.387, 7.454], [5.196, 7.434, 12.4], [8.297, 3.819, 13.067], [7.292, 1.156, 8.278], [1.368, 2.879, 12.958], [5.41, 6.345, 6.142], [4.188, 7.071, 10.077], [6.736, 7.254, 5.833], [7.804, 1.033, 10.84], [0.376, 8.959, 7.884], [8.032, 5.595, 8.134], [9.531, 3.603, 8.694], [0.558, 3.048, 8.716], [3.46, 4.846, 8.715], [6.916, 9.828, 6.432], [8.272, 3.278, 14.676], [6.792, 3.647, 12.384], [0.179, 8.973, 6.285], [4.008, 6.889, 5.448], [3.392, 2.081, 8.737], [5.607, 4.732, 5.819], [0.359, 2.372, 11.767], [7.649, 8.38, 6.624], [3.836, 6.4, 8.592], [9.908, 4.815, 6.313], [5.872, 1.86, 6.169], [2.9, 7.931, 15.172], [5.21, 6.528, 7.741], [0.854, 8.62, 10.43], [1.072, 2.516, 14.555], [7.77, 8.082, 8.234], [5.594, 7.785, 10.818], [9.512, 6.787, 9.823], [9.162, 8.438, 5.986], [3.307, 0.58, 8.114], [8.039, 6.811, 9.191], [4.751, 8.782, 17.874], [0.389, 0.773, 11.698], [0.934, 4.253, 6.208], [4.912, 1.957, 12.923], [4.21, 3.451, 9.0], [8.321, 0.691, 9.443], [8.8, 5.339, 13.016], [0.784, 9.692, 9.244], [5.589, 8.203, 13.942], [0.987, 2.714, 5.586], [4.739, 3.371, 10.562], [1.383, 4.032, 7.737], [1.86, 5.415, 5.575], [4.829, 0.07, 7.862], [0.915, 2.953, 10.287], [1.006, 6.258, 11.594], [2.594, 0.757, 6.659], [7.766, 3.491, 6.654], [0.505, 3.929, 15.166], [0.278, 0.039, 5.779], [2.464, 6.873, 6.045], [5.837, 9.328, 10.7], [0.528, 1.597, 7.968], [10.473, 7.359, 11.004], [1.073, 1.298, 6.438], [5.2, 5.398, 18.014], [2.486, 6.73, 19.253], [9.097, 5.274, 19.385], [2.342, 8.717, 23.131], [0.871, 8.72, 21.737], [4.854, 3.398, 19.929], [8.842, 8.728, 21.53], [2.343, 1.715, 23.13], [1.031, 7.058, 17.954], [10.258, 8.367, 14.594], [7.7, 6.795, 19.414], [1.196, 10.468, 23.552], [9.282, 6.116, 15.62], [2.342, 5.213, 23.128], [10.259, 3.466, 22.015], [9.866, 3.438, 19.924], [7.596, 5.218, 23.115], [3.64, 6.966, 23.501], [5.005, 6.967, 22.025], [3.174, 1.957, 19.197], [3.639, 10.466, 23.506], [4.52, 0.008, 19.84], [10.239, 6.997, 19.894], [2.542, 3.773, 18.811], [8.842, 1.717, 21.533], [6.379, 0.771, 16.184], [0.874, 5.216, 21.732], [5.003, 10.467, 22.028], [3.821, 5.118, 19.402], [7.171, 1.594, 18.894], [2.284, 7.352, 13.746], [10.491, 5.256, 17.866], [3.588, 8.721, 21.545], [8.025, 4.364, 17.967], [1.797, 8.998, 18.276], [2.081, 7.027, 16.251], [9.377, 2.948, 12.167], [6.118, 8.718, 21.732], [5.006, 3.466, 22.025], [8.644, 8.092, 15.841], [9.759, 8.102, 17.624], [6.12, 1.715, 21.738], [9.737, 10.438, 19.75], [10.261, 6.968, 22.014], [3.456, 8.644, 19.385], [8.893, 6.97, 23.483], [6.45, 10.465, 23.55], [7.595, 8.719, 23.117], [8.846, 5.219, 21.53], [8.869, 8.591, 19.407], [1.195, 3.467, 23.552], [8.891, 10.47, 23.493], [3.592, 1.714, 21.544], [1.47, 1.225, 18.56], [8.247, 1.228, 15.507], [10.485, 1.258, 14.687], [7.597, 1.716, 23.121], [10.257, 10.47, 22.018], [3.64, 3.463, 23.501], [5.867, 0.233, 18.196], [9.113, 1.758, 19.14], [6.12, 5.218, 21.731], [6.451, 3.471, 23.546], [1.198, 6.965, 23.546], [7.997, 0.445, 13.662], [8.89, 3.469, 23.486], [9.372, 4.284, 16.411], [3.592, 5.213, 21.544], [6.089, 7.185, 18.215], [0.874, 1.718, 21.736], [6.452, 6.969, 23.544], [4.831, 7.112, 19.966], [4.212, 0.799, 15.239], [0.988, 0.112, 16.809], [6.99, 7.36, 16.546], [2.342, 1.888, 15.337], [7.945, 6.937, 12.663], [7.183, 8.038, 14.043], [3.177, 6.243, 12.16], [4.194, 1.325, 17.557], [0.137, 6.34, 13.91], [2.721, 9.541, 15.474], [9.066, 10.099, 16.231], [6.263, 3.695, 18.506], [6.298, 0.399, 12.269], [4.247, 4.585, 12.79], [9.919, 10.021, 13.178], [7.163, 9.24, 18.687], [9.391, 2.163, 17.116], [4.513, 7.554, 14.975]]}, "structure_after_r2SCAN": {"cell_angstrom": [10.5, 10.5, 29.0], "elements": "O O Si O Si O Si O O O O Si O Si O O Si O O O O O O Si O O O O Si O O O Si Si Si O O Si O O Si O Si O O Si Si O O Si O Si Si O Si Si O O O O O O O O O O O Si O O Si Si O O Hf Hf O O O Hf Hf O O O O Hf Hf O Hf O Hf Hf O O O O O O O Hf Hf O O O O O O O O O Hf Hf O O O Hf Hf O O Hf O Hf O O O O Hf O Hf Hf O Hf Hf O O O O O Hf O Hf O O O Y Y O O Li O Y O Y O O Li Y O Y O O O", "tags": "000011001110110101010000001100001000010110110011101011110100011001001010111221221112122122212111212211112111122112121222212221112221122212121221111111111111111111", "positions_angstrom": [[2.664, 7.051, 7.665], [5.564, 3.476, 8.136], [6.219, 0.589, 7.166], [2.446, 10.055, 9.076], [5.086, 3.474, 12.172], [9.447, 8.008, 12.04], [6.163, 3.412, 6.636], [1.375, 8.033, 5.632], [4.952, 9.848, 13.64], [6.834, 6.884, 10.337], [9.749, 10.479, 9.306], [8.824, 4.387, 7.454], [5.055, 7.506, 12.309], [8.229, 3.862, 12.884], [7.292, 1.156, 8.278], [1.303, 2.951, 12.881], [5.41, 6.345, 6.142], [4.146, 7.102, 10.034], [6.736, 7.254, 5.833], [7.826, 0.834, 10.857], [0.376, 8.959, 7.884], [8.032, 5.595, 8.134], [9.531, 3.603, 8.694], [0.558, 3.048, 8.716], [3.46, 4.846, 8.715], [6.916, 9.828, 6.432], [8.1, 3.38, 14.485], [6.736, 3.604, 12.202], [0.179, 8.973, 6.285], [4.008, 6.889, 5.448], [3.392, 2.081, 8.737], [5.607, 4.732, 5.819], [0.326, 2.392, 11.702], [7.649, 8.38, 6.624], [3.836, 6.4, 8.592], [9.908, 4.815, 6.313], [5.872, 1.86, 6.169], [2.676, 8.076, 14.989], [5.21, 6.528, 7.741], [0.876, 8.589, 10.402], [0.858, 2.65, 14.453], [7.77, 8.082, 8.234], [5.531, 7.831, 10.763], [9.51, 6.792, 9.749], [9.162, 8.438, 5.986], [3.307, 0.58, 8.114], [8.016, 6.81, 9.192], [4.42, 8.957, 17.611], [0.37, 0.794, 11.611], [0.934, 4.253, 6.208], [4.768, 2.065, 12.94], [4.21, 3.451, 9.0], [8.316, 0.622, 9.428], [8.717, 5.379, 12.788], [0.792, 9.686, 9.249], [5.409, 8.303, 13.823], [0.987, 2.714, 5.586], [4.687, 3.348, 10.549], [1.383, 4.032, 7.737], [1.86, 5.415, 5.575], [4.829, 0.07, 7.862], [0.949, 2.975, 10.259], [0.918, 6.233, 11.538], [2.594, 0.757, 6.659], [7.766, 3.491, 6.654], [0.29, 4.093, 14.977], [0.278, 0.039, 5.779], [2.464, 6.873, 6.045], [5.748, 9.369, 10.581], [0.528, 1.597, 7.968], [10.43, 7.367, 10.957], [1.073, 1.298, 6.438], [4.884, 5.58, 17.731], [2.165, 6.893, 19.012], [8.767, 5.45, 19.137], [1.989, 8.889, 22.868], [0.518, 8.892, 21.475], [4.541, 3.578, 19.659], [8.489, 8.9, 21.267], [1.99, 1.887, 22.868], [0.725, 7.213, 17.725], [10.072, 8.505, 14.457], [7.374, 6.962, 19.148], [0.843, 10.64, 23.289], [8.985, 6.248, 15.383], [1.99, 5.385, 22.866], [9.906, 3.638, 21.752], [9.534, 3.617, 19.667], [7.243, 5.391, 22.852], [3.288, 7.138, 23.238], [4.652, 7.14, 21.762], [2.892, 2.136, 18.963], [3.286, 10.638, 23.243], [4.199, 0.18, 19.587], [9.916, 7.159, 19.638], [2.245, 3.94, 18.513], [8.489, 1.89, 21.27], [6.117, 0.899, 15.984], [0.521, 5.388, 21.469], [4.65, 10.639, 21.765], [3.504, 5.284, 19.129], [6.863, 1.771, 18.651], [2.101, 7.524, 13.542], [10.189, 5.413, 17.631], [3.235, 8.893, 21.282], [7.708, 4.547, 17.693], [1.481, 9.136, 18.009], [1.796, 7.14, 16.002], [9.319, 2.955, 12.024], [5.765, 8.89, 21.469], [4.654, 3.638, 21.762], [8.389, 8.223, 15.634], [9.438, 8.217, 17.405], [5.767, 1.888, 21.476], [9.424, 10.593, 19.494], [9.908, 7.14, 21.751], [3.141, 8.816, 19.134], [8.54, 7.143, 23.22], [6.097, 10.637, 23.287], [7.242, 8.891, 22.854], [8.493, 5.391, 21.267], [8.542, 8.756, 19.166], [0.842, 3.64, 23.289], [8.538, 10.642, 23.23], [3.239, 1.886, 21.282], [1.21, 1.359, 18.36], [7.991, 1.358, 15.361], [10.249, 1.415, 14.494], [7.244, 1.888, 22.858], [9.904, 10.642, 21.755], [3.287, 3.635, 23.238], [5.57, 0.4, 17.982], [8.792, 1.917, 18.951], [5.767, 5.391, 21.468], [6.098, 3.643, 23.283], [0.845, 7.137, 23.283], [7.763, 0.553, 13.537], [8.538, 3.641, 23.223], [9.098, 4.417, 16.217], [3.239, 5.385, 21.282], [5.768, 7.363, 17.955], [0.521, 1.89, 21.473], [6.099, 7.141, 23.282], [4.508, 7.293, 19.69], [3.971, 0.953, 15.06], [0.753, 0.273, 16.6], [6.667, 7.605, 16.281], [2.062, 1.99, 15.295], [7.841, 6.989, 12.533], [7.019, 8.182, 13.812], [3.069, 6.302, 12.107], [3.926, 1.502, 17.323], [0.009, 6.452, 13.838], [2.499, 9.676, 15.265], [8.845, 10.24, 16.021], [5.926, 3.876, 18.2], [6.108, 0.485, 12.175], [4.253, 4.712, 12.722], [9.696, 10.134, 13.054], [6.843, 9.402, 18.452], [9.112, 2.326, 16.924], [4.29, 7.653, 14.818]]}, "run_times": ["melt and quench of 2 cells with the learned potential PET-MAD, 64 runs (162 atoms): 1,920 to 5,790 s each on 4 vCPUs (AMD EPYC, Intel Xeon).", "r²SCAN relaxation, 128 runs (162 atoms): 92 to 1,271 s each on 16 vCPUs (AMD EPYC, Intel Xeon).", "HSE06 single point, 4 runs (162 atoms): 438 to 804 s each on 16 vCPUs (AMD EPYC, Intel Xeon)."]}